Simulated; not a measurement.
{"formula": "La2Pd6B", "space_group": "R-3m", "property": "optical response and colour of a metal", "method": {"name": "r²SCAN", "program": "dft", "known_error": "In our tests on 21 metals, its reflectance near 633 nm missed the measured one by 4 percentage points in the median, but by 19 to 28 in copper, TiN and AuAl₂, and in an earlier test by 38 in VN."}, "notes": ["The spectrum is that of independent particles, without local fields or spin–orbit coupling. The free electrons' damping isn't calculated, but taken as 0.1 eV. The transitions between bands are smeared by 0.1 eV, and their lifetimes, which would smooth peaks and dips, are left out.", "A reflectance is a flat surface's at normal incidence, and the colour is that of its mirror reflection in daylight. They and ε are means over polarisations. The film is free-standing and has that mean ε, and the sunlight is AM1.5G. The sphere is far smaller than the wavelength, and a value for a range is a mean over photon energy. The dip is the lowest clear local minimum from 390 to 750 nm, and its place is only rough.", "r²SCAN misplaces the f levels of La, so the transitions from or to them are unreliable.", "The lowest plasmon is taken as the first energy at which ε₁ rises through zero with an ε₂ under 2, or under 5 if that zero is sharp. The strongest peak of energy loss can lie far higher. Over 8 eV ε₁ often grazes zero, so the plasmon can be many eV wide, and another zero could have counted. Its energy hasn't been tested against measurement."], "values": {"unscreened_plasma_energy_of_free_electrons_eV": 3.02, "least_unscreened_plasma_energy_over_polarisations_eV": 2.73, "polarisation_of_plasmon_and_onset": "across c", "lowest_plasmon_eV": 11.29, "interband_onset_eV": null, "reflectance_percent": {"450 nm": 42, "550 nm": 50, "633 nm": 52, "650 nm": 51}, "permittivity_at_633_nm": {"ε1": 5.5, "ε2": 19}, "dip_in_reflectance": {"wavelength_nm": 430, "reflectance_percent": 41}, "interband_ε2": {"0.5 eV": 28, "0.75 eV": 42, "1 eV": 32, "1.25 eV": 22, "1.5 eV": 21, "2 eV": 19, "3 eV": 14, "5 eV": 10}, "colour_CIELAB": {"L*": 76, "a*": 1, "b*": 8, "C*": 8}, "sunlight_absorbed_by_an_opaque_piece_percent": 49, "daylight_through_a_10_nm_film_percent": 28, "width_of_hyperbolic_range_eV": 0.0, "absorption_of_a_small_sphere_in_water_um2_per_um3": {"400 to 700 nm": 14, "700 to 1350 nm": 5.4}, "mean_interband_ε2_from_800_to_2500_nm": 29}, "structure": {"cell": {"a": 5.9, "c": 15.653}, "sites": [["La", "6c", 0, 0, 0.254], ["Pd", "18h", 0.1655, 0.8345, 0.5783], ["B", "3a", 0, 0, 0]], "relaxed_in": "r²SCAN", "starting_structure": "a calculated one from the Alexandria database"}, "ground_state": {"method": "r²SCAN", "program": "dft", "energy_above_hull_meV_per_atom": 10, "magnetic_order": "none"}, "notes_on_the_results": {"notes": ["The free electrons' plasma energy is 3.02 eV (3.2 across c and 2.7 along c). The plasmon is given for light polarised across c, where the crystal conducts best. That polarisation's ε₁ first rises through zero at 0.65 eV, but with an ε₂ of 30 that is too damped to count as a plasmon. The lowest zero that is sharp, or has little loss, is the plasmon at 11.29 eV.", "Up to 8 eV, the mean ε₂ of the transitions between bands has a local peak of 45 at 0.8 eV. For light polarised across c, the ε₂ of the transitions between bands is already over 1 at 0.3 eV, the lowest energy that is looked at, so no onset is given. A clear window, in which it stays under 1 just above the plasmon, is looked for only where the plasmon lies under 5 eV.", "At 633 nm, by axis, ε is 11 + 19i across c and −6.0 + 19i along c. Depending on the polarisation, it reflects 47% across c and 60% along c, a contrast of 13 points.", "The absorption of a small sphere of it in water has no strong, clear peak between 0.5 and 5 eV, but rises to 50 μm² per μm³ by 5 eV. The sphere's plasmon needs ε₁ near −3.5 and a small ε₂.", "From 1.41 eV to 2.67 eV, ε₁ is negative for one polarisation and positive for another, and that is the widest of several such stretches. But to count as hyperbolic it has to be larger in size than ε₂ in both, and no such range is 0.05 eV wide. Within that stretch it comes nearest at 2.10 eV, where ε is 7.6 + 20i across c and −5.9 + 16i along c."]}, "run_times": {"this_property": ["r²SCAN single point with independent-particle optics (9 atoms, 432 k-points, 168 bands, k·p interpolation between the k-points): 2.0 min on 4 vCPUs (AMD EPYC)."]}}